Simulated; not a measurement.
{"material": "amorphous Ga₂Si₂O₇ on Ge", "family": "amorphous insulators on silicon, germanium and other cubic channels", "design": {"channel": "Ge", "host": "Ga", "guest": "Si", "share": 0.5, "nitrogen": 0}, "what": "one periodic stack of amorphous Ga₂Si₂O₇ and Ge(001), with two interfaces", "formula": "Ga26Ge88O107Si26", "method": "A stack is periodic, with two abrupt interfaces on Ge(001), and has no native oxide, interlayer, hydrogen or fixed charge. The insulator has just enough extra anions to take the electrons of the faces' cut bonds. The insulator was melted and quenched between the faces by the learned potential PET-MAD, with every mass set to 25 u, under restraints that keep the channel whole, its back bonds free of anions, the anions apart and the film unpolarised. Then r²SCAN relaxed it for up to about eight steps at one k-point, with the channel's inner planes held, and lined up the two sides by the potentials at their atoms. The insulator's edges are medians over 6 cells of the glass alone, which PET-MAD quenched and r²SCAN relaxed. They are from PBE0 with 1/ε∞ of exact exchange, in one snapshot of PET-MAD's zero-point and 300 K vibrations. The channel's edges are HSE06's at r²SCAN's lattice, with the valence edge raised as spin–orbit coupling raises r²SCAN's. The code is our DFT code, but for the channel's lattice and spin–orbit shift and the glass's ε∞, which are VASP's.", "check_against_measurements": {"summary": "This method failed its check, against internal photoemission from one group on 12 channels and photoemission from seven groups on silicon. Between channels, a change in the insulator's conduction edge over the channel's valence edge was 0.68 eV off (root mean square), where 0.5 was allowed and predicting no change gives 0.70. A change of insulator was 0.69 eV off for electrons, against 0.64, and 0.87 for holes, against 0.92. Without silica, both were about twice as far off as predicting no change. Against internal photoemission, the conduction edges of insulators other than silica lay 0.5 eV too low on silicon, on average, and 0.5 eV too high on germanium. Barriers for holes were 0.7 eV too high on average, and Al₂O₃'s and HfO₂'s on silicon 0.9 to 2.3 eV too high. Nine of the alloy channels weren't compared, SiGe among them. The channel's gap, which the barrier for electrons subtracts, is unchecked, as are the density, the permittivity and the bonds.", "properties": {}}, "caveats": ["The potential feels no long-range field, and it sets where the ions near the interface end up, and so the interface's dipole. Melting eight pairs again in r²SCAN moved their mean barriers by up to 0.7 eV, and the standard errors leave that out.", "A stack has a gap if r²SCAN gives it over 0.3 eV at its one k-point. The others are averaged in, and the mean is unsound if they are the majority.", "By our own rule, a cell is partly crystallised if its cations' strongest Bragg peak is over half a perfect crystal's. Glassy ones have 0.15 to 0.4 of it, and some lie between.", "The hybrid's gaps of these glasses can miss those of real films by about 2 eV either way. Silica's is 9.9 eV against a measured 8.9 (Afanas'ev and Stesmans, 2000)."], "this_stack": {"electron_barrier_ev": 2.929, "hole_barrier_ev": 3.29, "r2scan_gap_at_one_k_point_ev": 0.541}, "mean_of_all_stacks": {"electron_barrier_ev": 2.037, "hole_barrier_ev": 4.182, "percent_with_a_gap": 100.0}, "partly_crystallised": false, "strongest_bragg_peak_of_the_cations": 0.203, "mean_atom_of_the_channel_faces": {"bonds_to_insulator_anions": 2.0, "bonds_to_insulator_cations": 0.062, "bonds_along_the_face": 0.0, "share_with_under_four_bonds": 0.062}, "largest_force_left_ev_angstrom": 0.219, "quench_ps": 13.8, "structure_from_learned_potential": {"lattice_angstrom": [[11.361, 0.0, 0.0], [0.0, 11.361, 0.0], [0.0, 0.0, 33.93]], "sites_fractional": [["Ge", 0.0014, 0.0008, 0.4083], ["Ge", 0.2232, 0.1907, 0.428], ["Ge", 0.9597, 0.4435, 0.427], ["Ge", 0.2623, 0.7466, 0.414], ["Ge", 0.5486, 0.0395, 0.4199], ["Ge", 0.7497, 0.2463, 0.412], ["Ge", 0.4882, 0.4914, 0.4189], ["Ge", 0.8024, 0.7848, 0.4215], ["Ge", 0.125, 0.356, 0.3857], ["Ge", 0.3814, 0.1247, 0.381], ["Ge", 0.133, 0.8707, 0.3741], ["Ge", 0.3776, 0.6173, 0.3737], ["Ge", 0.6255, 0.3818, 0.3759], ["Ge", 0.8747, 0.1266, 0.3703], ["Ge", 0.6411, 0.8795, 0.3803], ["Ge", 0.8844, 0.6154, 0.3832], ["Ge", 0.0056, 0.2545, 0.3349], ["Ge", 0.2602, 0.0028, 0.3355], ["Ge", 0.0006, 0.7417, 0.3363], ["Ge", 0.2406, 0.4901, 0.3374], ["Ge", 0.4976, 0.2526, 0.3362], ["Ge", 0.7494, 0.9981, 0.333], ["Ge", 0.5072, 0.7557, 0.337], ["Ge", 0.7538, 0.507, 0.3364], ["Ge", 0.125, 0.125, 0.293], ["Ge", 0.375, 0.375, 0.293], ["Ge", 0.125, 0.625, 0.293], ["Ge", 0.375, 0.875, 0.293], ["Ge", 0.625, 0.125, 0.293], ["Ge", 0.875, 0.375, 0.293], ["Ge", 0.625, 0.625, 0.293], ["Ge", 0.875, 0.875, 0.293], ["Ge", 0.0, 0.0, 0.2511], ["Ge", 0.25, 0.25, 0.2511], ["Ge", 0.0, 0.5, 0.2511], ["Ge", 0.25, 0.75, 0.2511], ["Ge", 0.5, 0.0, 0.2511], ["Ge", 0.75, 0.25, 0.2511], ["Ge", 0.5, 0.5, 0.2511], ["Ge", 0.75, 0.75, 0.2511], ["Ge", 0.125, 0.375, 0.2093], ["Ge", 0.375, 0.125, 0.2093], ["Ge", 0.125, 0.875, 0.2093], ["Ge", 0.375, 0.625, 0.2093], ["Ge", 0.625, 0.375, 0.2093], ["Ge", 0.875, 0.125, 0.2093], ["Ge", 0.625, 0.875, 0.2093], ["Ge", 0.875, 0.625, 0.2093], ["Ge", 0.0, 0.25, 0.1674], ["Ge", 0.25, 0.0, 0.1674], ["Ge", 0.0, 0.75, 0.1674], ["Ge", 0.25, 0.5, 0.1674], ["Ge", 0.5, 0.25, 0.1674], ["Ge", 0.75, 0.0, 0.1674], ["Ge", 0.5, 0.75, 0.1674], ["Ge", 0.75, 0.5, 0.1674], ["Ge", 0.125, 0.125, 0.1256], ["Ge", 0.375, 0.375, 0.1256], ["Ge", 0.125, 0.625, 0.1256], ["Ge", 0.375, 0.875, 0.1256], ["Ge", 0.625, 0.125, 0.1256], ["Ge", 0.875, 0.375, 0.1256], ["Ge", 0.625, 0.625, 0.1256], ["Ge", 0.875, 0.875, 0.1256], ["Ge", 0.9989, 0.0028, 0.0822], ["Ge", 0.2458, 0.259, 0.0837], ["Ge", 0.0102, 0.4938, 0.0838], ["Ge", 0.2425, 0.7597, 0.0859], ["Ge", 0.5011, 0.998, 0.0843], ["Ge", 0.7472, 0.2556, 0.0825], ["Ge", 0.4983, 0.5021, 0.083], ["Ge", 0.7517, 0.7505, 0.0838], ["Ge", 0.1394, 0.3865, 0.0359], ["Ge", 0.3722, 0.1299, 0.0477], ["Ge", 0.1276, 0.8815, 0.0412], ["Ge", 0.3658, 0.636, 0.0476], ["Ge", 0.6257, 0.3842, 0.0389], ["Ge", 0.8854, 0.1399, 0.0411], ["Ge", 0.6298, 0.8775, 0.0417], ["Ge", 0.8914, 0.63, 0.0472], ["Ge", 0.005, 0.2669, 0.9946], ["Ge", 0.2428, 0.0259, 0.0037], ["Ge", 0.0139, 0.7432, 0.002], ["Ge", 0.2411, 0.5522, 0.9968], ["Ge", 0.5005, 0.236, 0.0039], ["Ge", 0.7305, 0.0369, 0.0054], ["Ge", 0.5, 0.7413, 0.0058], ["Ge", 0.7984, 0.4847, 0.0066], ["O", 0.0799, 0.2683, 0.5897], ["O", 0.4803, 0.5426, 0.7332], ["O", 0.4142, 0.7251, 0.6326], ["Si", 0.7589, 0.7157, 0.5912], ["O", 0.2966, 0.7459, 0.4628], ["Ga", 0.1736, 0.1639, 0.5161], ["O", 0.9675, 0.7482, 0.7495], ["O", 0.4137, 0.3822, 0.4471], ["O", 0.3396, 0.9953, 0.9645], ["Ga", 0.7518, 0.5388, 0.8052], ["Si", 0.103, 0.9054, 0.624], ["O", 0.9254, 0.0298, 0.738], ["O", 0.3456, 0.5391, 0.9593], ["Ga", 0.4256, 0.6856, 0.4899], ["O", 0.0983, 0.0924, 0.4353], ["Ga", 0.5782, 0.6321, 0.7591], ["O", 0.1904, 0.3408, 0.7166], ["O", 0.728, 0.2115, 0.5476], ["O", 0.6818, 0.0645, 0.6052], ["O", 0.5247, 0.5741, 0.4631], ["O", 0.3714, 0.5514, 0.5188], ["O", 0.6187, 0.1386, 0.9925], ["O", 0.8495, 0.6048, 0.5924], ["O", 0.7817, 0.2144, 0.7147], ["O", 0.5993, 0.3639, 0.7038], ["O", 0.8147, 0.8093, 0.6999], ["O", 0.3334, 0.8746, 0.5752], ["O", 0.549, 0.978, 0.9277], ["Si", 0.2691, 0.5297, 0.5544], ["Ga", 0.0026, 0.7628, 0.8005], ["Si", 0.2511, 0.8723, 0.793], ["O", 0.6289, 0.6918, 0.6072], ["O", 0.6176, 0.7943, 0.8457], ["Si", 0.0449, 0.4303, 0.5151], ["O", 0.5657, 0.2654, 0.6001], ["Si", 0.8703, 0.158, 0.7486], ["Ga", 0.8931, 0.9093, 0.9271], ["O", 0.5079, 0.7965, 0.513], ["O", 0.9658, 0.4855, 0.7148], ["O", 0.2976, 0.007, 0.7853], ["O", 0.7767, 0.1274, 0.786], ["O", 0.5597, 0.5527, 0.6604], ["Si", 0.893, 0.7944, 0.6605], ["O", 0.86, 0.2063, 0.6109], ["O", 0.1966, 0.7999, 0.6315], ["Si", 0.9871, 0.961, 0.5436], ["O", 0.2037, 0.4106, 0.9138], ["O", 0.7684, 0.0122, 0.954], ["O", 0.1324, 0.1186, 0.983], ["O", 0.8195, 0.8098, 0.6205], ["O", 0.8595, 0.8493, 0.8059], ["O", 0.535, 0.7858, 0.7634], ["Si", 0.505, 0.4679, 0.6939], ["O", 0.5862, 0.772, 0.6813], ["Si", 0.6408, 0.3154, 0.563], ["Ga", 0.1002, 0.1139, 0.9276], ["O", 0.9763, 0.5592, 0.9157], ["Si", 0.246, 0.382, 0.6756], ["Ga", 0.2413, 0.2733, 0.593], ["O", 0.8445, 0.3408, 0.4404], ["O", 0.0059, 0.3941, 0.8583], ["O", 0.1372, 0.8315, 0.8184], ["O", 0.7587, 0.9701, 0.8868], ["Ga", 0.8491, 0.8937, 0.7448], ["O", 0.4301, 0.9759, 0.718], ["O", 0.8765, 0.0343, 0.561], ["O", 0.6021, 0.4406, 0.9353], ["O", 0.9312, 0.416, 0.6239], ["Ga", 0.3308, 0.5191, 0.9056], ["O", 0.4469, 0.0719, 0.619], ["Ga", 0.4642, 0.4328, 0.4958], ["Ga", 0.0128, 0.5116, 0.6628], ["O", 0.0461, 0.8903, 0.5803], ["O", 0.7251, 0.4194, 0.5805], ["O", 0.8899, 0.7722, 0.8892], ["O", 0.5795, 0.1691, 0.7475], ["O", 0.1054, 0.4517, 0.7882], ["O", 0.6456, 0.6684, 0.9154], ["Si", 0.0029, 0.4718, 0.8189], ["O", 0.6916, 0.9353, 0.5025], ["O", 0.9217, 0.8681, 0.514], ["Si", 0.4228, 0.9145, 0.9367], ["O", 0.7729, 0.7407, 0.47], ["O", 0.1644, 0.4804, 0.6536], ["O", 0.142, 0.5196, 0.5334], ["Ga", 0.5463, 0.3025, 0.9169], ["O", 0.0033, 0.8813, 0.6581], ["Si", 0.9808, 0.2692, 0.6229], ["Si", 0.3082, 0.766, 0.6037], ["O", 0.6478, 0.1808, 0.9071], ["O", 0.9302, 0.6533, 0.6688], ["O", 0.0799, 0.0377, 0.5201], ["Si", 0.6701, 0.0441, 0.9168], ["Ga", 0.0522, 0.6652, 0.8829], ["O", 0.1246, 0.6487, 0.9804], ["Ga", 0.3302, 0.7521, 0.8701], ["Ga", 0.0567, 0.3713, 0.7436], ["Ga", 0.3827, 0.0259, 0.5724], ["O", 0.2323, 0.1456, 0.9014], ["O", 0.6527, 0.1475, 0.4376], ["O", 0.6835, 0.958, 0.7435], ["O", 0.7554, 0.5804, 0.8593], ["Ga", 0.7714, 0.8516, 0.85], ["O", 0.9719, 0.2472, 0.76], ["O", 0.0941, 0.3021, 0.5073], ["O", 0.5974, 0.1573, 0.6698], ["O", 0.9137, 0.8062, 0.9689], ["O", 0.4462, 0.7928, 0.9608], ["O", 0.5621, 0.3637, 0.5276], ["O", 0.4985, 0.0255, 0.5354], ["Ga", 0.884, 0.6294, 0.7244], ["O", 0.4311, 0.6221, 0.8772], ["O", 0.2479, 0.8437, 0.7459], ["O", 0.2124, 0.0672, 0.7132], ["O", 0.8786, 0.4552, 0.7968], ["O", 0.4171, 0.3662, 0.8894], ["O", 0.0241, 0.2335, 0.6662], ["O", 0.5775, 0.016, 0.8099], ["Si", 0.6503, 0.0719, 0.7732], ["O", 0.1548, 0.0351, 0.6295], ["Ga", 0.1579, 0.1387, 0.6701], ["Ga", 0.5551, 0.88, 0.7173], ["O", 0.2572, 0.2603, 0.6479], ["Ga", 0.8228, 0.6234, 0.9069], ["O", 0.2727, 0.6492, 0.5787], ["O", 0.2803, 0.1533, 0.5589], ["O", 0.5908, 0.5632, 0.8102], ["Ga", 0.5915, 0.6357, 0.8611], ["O", 0.4946, 0.9644, 0.4606], ["O", 0.3618, 0.8106, 0.8196], ["O", 0.7455, 0.6159, 0.755], ["O", 0.578, 0.6117, 0.9911], ["O", 0.7758, 0.563, 0.9596], ["O", 0.0175, 0.9909, 0.9124], ["O", 0.435, 0.2562, 0.9561], ["O", 0.3805, 0.4217, 0.6786], ["O", 0.0072, 0.6222, 0.8321], ["O", 0.2795, 0.182, 0.4748], ["Si", 0.2993, 0.9819, 0.7354], ["Si", 0.7873, 0.1243, 0.5801], ["O", 0.9311, 0.4349, 0.5445], ["O", 0.9081, 0.8979, 0.4326], ["O", 0.3593, 0.8848, 0.8962], ["Ga", 0.3023, 0.2768, 0.9133], ["Ga", 0.041, 0.403, 0.9092], ["Si", 0.6404, 0.2282, 0.7081], ["Si", 0.7862, 0.8291, 0.5082], ["Si", 0.5448, 0.6882, 0.6457], ["Ga", 0.5173, 0.8694, 0.8092], ["O", 0.2098, 0.6588, 0.8887], ["O", 0.021, 0.2645, 0.94], ["O", 0.0054, 0.4937, 0.4732], ["O", 0.3065, 0.4105, 0.5759], ["Si", 0.5467, 0.9319, 0.5049], ["O", 0.8958, 0.3814, 0.9875], ["Si", 0.5696, 0.1379, 0.6233], ["Si", 0.632, 0.5695, 0.9495], ["Si", 0.857, 0.4675, 0.5831], ["O", 0.7478, 0.7554, 0.5464]]}, "structure_after_r2scan": {"lattice_angstrom": [[11.361, 0.0, 0.0], [0.0, 11.361, 0.0], [0.0, 0.0, 33.93]], "sites_fractional": [["Ge", 0.9986, 0.0012, 0.407], ["Ge", 0.2195, 0.1978, 0.4261], ["Ge", 0.951, 0.4422, 0.4258], ["Ge", 0.2585, 0.7473, 0.4119], ["Ge", 0.5434, 0.0346, 0.4171], ["Ge", 0.7431, 0.2425, 0.4095], ["Ge", 0.4798, 0.4866, 0.4161], ["Ge", 0.7974, 0.786, 0.4183], ["Ge", 0.1185, 0.3573, 0.3858], ["Ge", 0.3771, 0.1257, 0.381], ["Ge", 0.1286, 0.8726, 0.3726], ["Ge", 0.3764, 0.6189, 0.3719], ["Ge", 0.6215, 0.3804, 0.3747], ["Ge", 0.8724, 0.1256, 0.3692], ["Ge", 0.6393, 0.8799, 0.3782], ["Ge", 0.8797, 0.6146, 0.3827], ["Ge", 0.0044, 0.254, 0.3341], ["Ge", 0.2594, 0.0027, 0.3348], ["Ge", 0.9982, 0.7389, 0.3356], ["Ge", 0.2376, 0.4896, 0.3366], ["Ge", 0.4946, 0.2507, 0.3353], ["Ge", 0.7485, 0.9972, 0.3316], ["Ge", 0.5069, 0.7554, 0.3354], ["Ge", 0.7517, 0.5054, 0.3354], ["Ge", 0.125, 0.125, 0.293], ["Ge", 0.375, 0.375, 0.293], ["Ge", 0.125, 0.625, 0.293], ["Ge", 0.375, 0.875, 0.293], ["Ge", 0.625, 0.125, 0.293], ["Ge", 0.875, 0.375, 0.293], ["Ge", 0.625, 0.625, 0.293], ["Ge", 0.875, 0.875, 0.293], ["Ge", 0.0, 0.0, 0.2511], ["Ge", 0.25, 0.25, 0.2511], ["Ge", 0.0, 0.5, 0.2511], ["Ge", 0.25, 0.75, 0.2511], ["Ge", 0.5, 0.0, 0.2511], ["Ge", 0.75, 0.25, 0.2511], ["Ge", 0.5, 0.5, 0.2511], ["Ge", 0.75, 0.75, 0.2511], ["Ge", 0.125, 0.375, 0.2093], ["Ge", 0.375, 0.125, 0.2093], ["Ge", 0.125, 0.875, 0.2093], ["Ge", 0.375, 0.625, 0.2093], ["Ge", 0.625, 0.375, 0.2093], ["Ge", 0.875, 0.125, 0.2093], ["Ge", 0.625, 0.875, 0.2093], ["Ge", 0.875, 0.625, 0.2093], ["Ge", 0.0, 0.25, 0.1674], ["Ge", 0.25, 0.0, 0.1674], ["Ge", 0.0, 0.75, 0.1674], ["Ge", 0.25, 0.5, 0.1674], ["Ge", 0.5, 0.25, 0.1674], ["Ge", 0.75, 0.0, 0.1674], ["Ge", 0.5, 0.75, 0.1674], ["Ge", 0.75, 0.5, 0.1674], ["Ge", 0.125, 0.125, 0.1256], ["Ge", 0.375, 0.375, 0.1256], ["Ge", 0.125, 0.625, 0.1256], ["Ge", 0.375, 0.875, 0.1256], ["Ge", 0.625, 0.125, 0.1256], ["Ge", 0.875, 0.375, 0.1256], ["Ge", 0.625, 0.625, 0.1256], ["Ge", 0.875, 0.875, 0.1256], ["Ge", 0.9963, 0.0041, 0.0817], ["Ge", 0.2448, 0.2593, 0.0842], ["Ge", 0.008, 0.4953, 0.0835], ["Ge", 0.2422, 0.7588, 0.086], ["Ge", 0.5009, 0.9981, 0.0844], ["Ge", 0.7462, 0.2541, 0.0818], ["Ge", 0.4984, 0.5029, 0.0826], ["Ge", 0.7494, 0.7529, 0.0838], ["Ge", 0.137, 0.3847, 0.0356], ["Ge", 0.3689, 0.1279, 0.0479], ["Ge", 0.1245, 0.8795, 0.0408], ["Ge", 0.3625, 0.634, 0.0466], ["Ge", 0.6249, 0.3834, 0.0376], ["Ge", 0.8757, 0.134, 0.0379], ["Ge", 0.6263, 0.8771, 0.0404], ["Ge", 0.8857, 0.6305, 0.0466], ["Ge", 0.9976, 0.267, 0.9961], ["Ge", 0.2377, 0.026, 0.0037], ["Ge", 0.012, 0.7391, 0.0018], ["Ge", 0.2382, 0.5499, 0.9953], ["Ge", 0.4972, 0.2349, 0.0045], ["Ge", 0.7199, 0.0327, 0.0002], ["Ge", 0.4943, 0.7443, 0.0054], ["Ge", 0.7961, 0.4876, 0.0045], ["O", 0.0557, 0.2578, 0.5871], ["O", 0.4841, 0.521, 0.7315], ["O", 0.3844, 0.7218, 0.6297], ["Si", 0.7288, 0.7012, 0.5877], ["O", 0.2749, 0.727, 0.4611], ["Ga", 0.1488, 0.1562, 0.5121], ["O", 0.9523, 0.7476, 0.7487], ["O", 0.3969, 0.3722, 0.4393], ["O", 0.3265, 0.9997, 0.9623], ["Ga", 0.7505, 0.5282, 0.8085], ["Si", 0.0757, 0.896, 0.6199], ["O", 0.9025, 0.0201, 0.7313], ["O", 0.3482, 0.555, 0.9591], ["Ga", 0.4026, 0.6666, 0.4892], ["O", 0.0949, 0.098, 0.4322], ["Ga", 0.5767, 0.6106, 0.7598], ["O", 0.1657, 0.3231, 0.713], ["O", 0.7063, 0.2016, 0.5422], ["O", 0.6613, 0.0452, 0.5967], ["O", 0.5047, 0.5579, 0.463], ["O", 0.339, 0.5302, 0.5142], ["O", 0.6062, 0.1326, 0.9891], ["O", 0.8151, 0.5878, 0.5915], ["O", 0.7612, 0.2037, 0.7071], ["O", 0.5796, 0.3479, 0.6915], ["O", 0.7974, 0.7852, 0.6985], ["O", 0.2995, 0.86, 0.5697], ["O", 0.5275, 0.9897, 0.922], ["Si", 0.2444, 0.5117, 0.5526], ["Ga", 0.9823, 0.7673, 0.8003], ["Si", 0.2336, 0.8652, 0.7922], ["O", 0.5946, 0.6826, 0.6006], ["O", 0.6037, 0.7953, 0.8424], ["Si", 0.0153, 0.4169, 0.5143], ["O", 0.5363, 0.241, 0.5933], ["Si", 0.8456, 0.1475, 0.7421], ["Ga", 0.8851, 0.9083, 0.9289], ["O", 0.4857, 0.7827, 0.5086], ["O", 0.9462, 0.4785, 0.7119], ["O", 0.2732, 0.0003, 0.7826], ["O", 0.7509, 0.1182, 0.7786], ["O", 0.5274, 0.5464, 0.6554], ["Si", 0.869, 0.7801, 0.6566], ["O", 0.8349, 0.1932, 0.6069], ["O", 0.1641, 0.7853, 0.6267], ["Si", 0.9685, 0.9521, 0.5379], ["O", 0.1868, 0.4176, 0.9294], ["O", 0.7494, 0.0059, 0.9471], ["O", 0.1245, 0.1175, 0.9836], ["O", 0.788, 0.7933, 0.6182], ["O", 0.84, 0.8516, 0.804], ["O", 0.5271, 0.7644, 0.7599], ["Si", 0.4867, 0.4563, 0.6895], ["O", 0.5674, 0.7673, 0.674], ["Si", 0.6129, 0.2992, 0.558], ["Ga", 0.0903, 0.113, 0.9283], ["O", 0.9667, 0.5678, 0.9151], ["Si", 0.2243, 0.3685, 0.6729], ["Ga", 0.2171, 0.2582, 0.5907], ["O", 0.8374, 0.3377, 0.4373], ["O", 0.0522, 0.4322, 0.8622], ["O", 0.1211, 0.8264, 0.8182], ["O", 0.7196, 0.0071, 0.8735], ["Ga", 0.8305, 0.8836, 0.7419], ["O", 0.4098, 0.9562, 0.7171], ["O", 0.8621, 0.034, 0.5535], ["O", 0.5833, 0.4539, 0.9321], ["O", 0.9039, 0.4014, 0.6213], ["Ga", 0.3316, 0.5226, 0.9065], ["O", 0.4267, 0.0452, 0.6137], ["Ga", 0.4334, 0.4126, 0.4909], ["Ga", 0.9899, 0.4979, 0.6592], ["O", 0.022, 0.8836, 0.5758], ["O", 0.6933, 0.4025, 0.5782], ["O", 0.8438, 0.7997, 0.8901], ["O", 0.5576, 0.1589, 0.7387], ["O", 0.0827, 0.4386, 0.7832], ["O", 0.6405, 0.6782, 0.9155], ["Si", 0.9954, 0.4632, 0.8179], ["O", 0.6682, 0.9237, 0.5017], ["O", 0.8995, 0.8574, 0.5102], ["Si", 0.4103, 0.9179, 0.9349], ["O", 0.7536, 0.7382, 0.4651], ["O", 0.141, 0.4635, 0.65], ["O", 0.1132, 0.4995, 0.5353], ["Ga", 0.5274, 0.3134, 0.9169], ["O", 0.972, 0.8751, 0.6529], ["Si", 0.9552, 0.2555, 0.6199], ["Si", 0.2785, 0.7542, 0.5998], ["O", 0.6299, 0.1962, 0.9078], ["O", 0.9192, 0.6442, 0.6644], ["O", 0.0642, 0.0218, 0.5127], ["Si", 0.6493, 0.0555, 0.9108], ["Ga", 0.0701, 0.6002, 0.8745], ["O", 0.1202, 0.6447, 0.9796], ["Ga", 0.3313, 0.7467, 0.8684], ["Ga", 0.0324, 0.3585, 0.7391], ["Ga", 0.3535, 0.0099, 0.5676], ["O", 0.2171, 0.1596, 0.9022], ["O", 0.6463, 0.1429, 0.435], ["O", 0.6638, 0.9455, 0.7374], ["O", 0.7544, 0.5903, 0.8597], ["Ga", 0.7507, 0.87, 0.8487], ["O", 0.9438, 0.2385, 0.7552], ["O", 0.0575, 0.2874, 0.504], ["O", 0.5823, 0.1345, 0.6622], ["O", 0.9109, 0.8, 0.9682], ["O", 0.4473, 0.8029, 0.9607], ["O", 0.5354, 0.3479, 0.5224], ["O", 0.4652, 0.0127, 0.5292], ["Ga", 0.8739, 0.6283, 0.7219], ["O", 0.4354, 0.6236, 0.8771], ["O", 0.2284, 0.8305, 0.7455], ["O", 0.1926, 0.0506, 0.7095], ["O", 0.8632, 0.4199, 0.8117], ["O", 0.3911, 0.3711, 0.8915], ["O", 0.9994, 0.2181, 0.663], ["O", 0.5481, 0.0083, 0.8009], ["Si", 0.6256, 0.0619, 0.7654], ["O", 0.1321, 0.0232, 0.6265], ["Ga", 0.135, 0.1259, 0.6676], ["Ga", 0.5354, 0.8616, 0.7137], ["O", 0.2376, 0.2463, 0.6454], ["Ga", 0.8182, 0.6439, 0.9069], ["O", 0.2535, 0.6339, 0.5752], ["O", 0.2521, 0.139, 0.5559], ["O", 0.5886, 0.5526, 0.8117], ["Ga", 0.5916, 0.6396, 0.8609], ["O", 0.4827, 0.9507, 0.4551], ["O", 0.3486, 0.8064, 0.8175], ["O", 0.7466, 0.5956, 0.7571], ["O", 0.5782, 0.6189, 0.9908], ["O", 0.769, 0.5602, 0.9572], ["O", 0.0014, 0.9967, 0.9125], ["O", 0.4227, 0.2658, 0.9585], ["O", 0.3557, 0.4147, 0.6788], ["O", 0.9927, 0.6166, 0.8266], ["O", 0.2639, 0.1975, 0.4747], ["Si", 0.2781, 0.9679, 0.7335], ["Si", 0.7667, 0.1136, 0.5741], ["O", 0.8983, 0.4224, 0.5422], ["O", 0.9003, 0.9001, 0.4301], ["O", 0.3375, 0.8762, 0.8973], ["Ga", 0.2837, 0.2855, 0.9216], ["Ga", 0.0271, 0.4066, 0.9185], ["Si", 0.6202, 0.2139, 0.6992], ["Si", 0.7641, 0.8181, 0.5054], ["Si", 0.5158, 0.6817, 0.6406], ["Ga", 0.5049, 0.857, 0.8037], ["O", 0.2192, 0.6357, 0.8837], ["O", 0.0017, 0.2573, 0.9407], ["O", 0.9874, 0.4901, 0.473], ["O", 0.2863, 0.3934, 0.5735], ["Si", 0.5233, 0.9185, 0.501], ["O", 0.9085, 0.3984, 0.9851], ["Si", 0.5482, 0.1141, 0.6165], ["Si", 0.6256, 0.5771, 0.9484], ["Si", 0.8249, 0.4512, 0.5813], ["O", 0.7292, 0.7373, 0.5423]]}, "definitions": "The barrier for holes is the channel's valence edge less the insulator's, and that for electrons is the insulator's conduction edge less the channel's. By our own rule, the glass's valence edge passes over one filled level for every 20 anions, which in oxides usually puts it 0.2 to 0.7 eV under the highest, and with nitrogen can put it further. Its conduction edge passes over up to as many empty levels that are spread over fewer than ten atoms.", "run_times": ["r²SCAN and HSE06 on the channel's crystal in our DFT code (8 atoms): 44 s on 16 vCPUs (Intel Xeon).", "melt, quench and vibrations of the glass with PET-MAD, 6 runs (121 atoms): 2,472 to 2,570 s each on 4 vCPUs (AMD EPYC).", "r²SCAN relaxation of the glass in our DFT code, 6 runs (121 atoms): 271 to 536 s each on 16 vCPUs (AMD EPYC, Intel Xeon).", "levels of the glass in our DFT code, once with HSE06 and twice with dielectric-dependent PBE0, 6 runs (121 atoms): 306 to 722 s each on 16 vCPUs (AMD EPYC).", "melt and quench of the insulator on the channel with PET-MAD, 10 runs (247 atoms): 637 to 1,507 s each on 16 vCPUs (AMD EPYC).", "r²SCAN relaxation of the stack in our DFT code, 10 runs (247 atoms): 247 to 859 s each on 16 vCPUs (AMD EPYC, Intel Xeon)."]}